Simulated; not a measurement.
{"formula": "SrSc2F8", "space_group": "C2/m", "property": "band gap", "method": {"name": "HSE06, without phonons or spin–orbit coupling, but for the values that name the coupling", "program": "dft"}, "notes": ["HSE06's band edges were sought on its k-mesh, at points where the ground state's bands lie at or near their edges, and where its own levels pointed to a narrower gap. So a place that symmetry doesn't fix is usually taken from those bands, and is only rough.", "Coordinates of k are in the reciprocal axes of the conventional cell."], "values": {"band_gap_eV": 8.1, "gap_type": "indirect", "valence_top_at": "zone-boundary point k = (0, 1, 0.5)", "conduction_bottom_at": "Γ", "least_direct_gap_eV": 8.19, "least_direct_gap_at": "near k = (0, 0.57, 0)", "band_gap_with_spin_orbit_eV": 8.1}, "structure": {"cell": {"a": 6.547, "b": 9.784, "c": 4.026, "beta": 100.07}, "sites": [["Sr", "2a", 0, 0, 0], ["Sc", "4h", 0, 0.3237, 0.5], ["F", "4g", 0, 0.2593, 0], ["F", "4i", 0.3928, 0, 0.2216], ["F", "8j", 0.1894, 0.1388, 0.5674]], "relaxed_in": "r²SCAN", "starting_structure": "a calculated one from the Alexandria database"}, "ground_state": {"method": "r²SCAN", "program": "dft", "energy_above_hull_meV_per_atom": 13, "band_gap_eV": 6.25, "magnetic_order": "none"}, "notes_on_the_results": {"notes": ["Spin–orbit coupling doesn't change the gap in r²SCAN on this structure, and so is taken not to change HSE06's."], "on_the_method": {"known_error": "In our tests on 19 halides to which it gave over 6 eV, HSE06 was 2 eV narrower than the measured gap on average."}}, "run_times": {"this_property": ["HSE06 single point with band energies (11 atoms, 45 k-points, bands at 6 k-points): 13 s on 16 vCPUs (AMD EPYC).", "r²SCAN+SOC single point with band energies (11 atoms, 80 k-points, with a search for the band edges over many further k-points): 8 s on 16 vCPUs (AMD EPYC).", "Together these used 5.6 vCPU-minutes.", "Of these, the runs added for a study of the band edges with spin–orbit coupling (methods run: r²SCAN+SOC) used 2.1 vCPU-minutes.", "A calculation may also rest on runs that weren't added for it."]}}